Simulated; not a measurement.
{"formula": "Sr4PdBi2Sb2", "space_group": "C2/m", "property": "relaxed structure and formation energy", "method": {"name": "r²SCAN+rVV10", "program": "dft"}, "notes": ["A learned potential took the relaxation's first steps, and DFT finished it. No distortion of lower symmetry was looked for, except any that an order of spins or orbitals brings, so the crystal may be unstable against one.", "The values with spin–orbit coupling rest on a further run, with no atom moved. All the others leave it out.", "The hull is built from a list of measured and predicted phases of these elements, in the same method. Most of those were relaxed by a learned potential and then loosely by DFT, which in a few left the potential's cell as it was.", "In our tests the cohesive energies of 22 transition metals missed by 0.4 eV per atom on average, and a compound carries its elements' errors in proportion.", "Without spin–orbit coupling, which lowers free atoms of Tl, Pb, Bi and Po, the cohesive energy is too high.", "The states at the Fermi level are averaged over about 0.1 eV.", "Our list of phases has no other structure of this formula, so none was compared."], "values": {"formation_energy_eV_per_atom": -0.958, "energy_above_hull_meV_per_atom": 91, "cohesive_energy_eV_per_atom": 3.5, "band_gap_eV": 0.0, "states_at_fermi_level_per_eV_per_atom": 0.05, "unenhanced_sommerfeld_coefficient_mJ_per_K2_per_mol_of_atoms": 0.12, "density_g_per_cm3": 6.3, "volume_Å3_per_atom": 32.77, "magnetic_order": "none", "formation_energy_with_spin_orbit_eV_per_atom": -0.954, "band_gap_with_spin_orbit_eV": 0.0, "states_at_fermi_level_with_spin_orbit_per_eV_per_atom": 0.1, "dimensions_of_bonding": 3, "is_polar": false, "nearest_neighbours_Å": {"Pd–Sb": 2.66, "Sr–Pd": 3.0, "Bi–Bi": 3.19}, "neighbours": {"Sr": "1 Pd at 3.00 Å, 3 Sb (1 at 3.36, 1 at 3.37 and 1 at 3.43 Å) and 3 Bi (1 at 3.53, 1 at 3.58 and 1 at 3.66 Å) [1 more Bi at 4.29 Å]", "Pd": "2 Sb at 2.66 Å (180° apart) and 4 Sr at 3.00 Å", "Bi": "2 Bi at 3.19 and 3.36 Å and 6 Sr (2 at 3.53, 2 at 3.58 and 2 at 3.66 Å) [2 more Sr at 4.29 Å]", "Sb": "1 Pd at 2.66 Å and 6 Sr (2 at 3.36, 2 at 3.37 and 2 at 3.43 Å)"}, "shortest_distances_of_other_pairs_Å": {"Bi–Sb": 3.87}, "lowest_mixture_of_other_formulas": [{"formula": "SrPdSb", "space_group": "P-6m2", "share_of_atoms": 0.333, "formation_energy_eV_per_atom": -1.0, "structure_is_by_analogy": true}, {"formula": "Sr5Sb4", "space_group": "Cmce", "share_of_atoms": 0.25, "formation_energy_eV_per_atom": -1.254, "structure_is_by_analogy": true}, {"formula": "Sr11Bi10", "space_group": "I4/mmm", "share_of_atoms": 0.224, "formation_energy_eV_per_atom": -1.06, "structure_is_from": "the Materials Project"}, {"formula": "Sr2Bi3", "space_group": "Pnna", "share_of_atoms": 0.192, "formation_energy_eV_per_atom": -0.855, "structure_is_from": "the Materials Project"}], "energy_above_that_mixture_meV_per_atom": 91}, "structure": {"cell": {"a": 12.88, "b": 9.168, "c": 4.997, "beta": 91.58}, "sites": [["Sr", "8j", 0.1281, 0.2318, 0.7411], ["Pd", "2a", 0, 0, 0], ["Bi", "4i", 0.4178, 0, 0.7553], ["Sb", "4i", 0.1861, 0, 0.2456]], "relaxed_in": "r²SCAN+rVV10", "before_relaxation": {"source": "a calculated one from the Alexandria database", "space_group": "C2/m", "cell": {"a": 12.993, "b": 9.276, "c": 5.063, "beta": 91.77}, "sites": [["Sr", "8j", 0.1288, 0.231, 0.7409], ["Pd", "2a", 0, 0, 0], ["Bi", "4i", 0.4175, 0, 0.7538], ["Sb", "4i", 0.1866, 0, 0.2445]]}}, "notes_on_the_results": {"notes": ["The formation energy is relative to fcc Sr (ferromagnetic in r²SCAN+rVV10, unlike the real metal; the moments lower that metal by about 8 meV per Sr atom), fcc Pd (ferromagnetic in r²SCAN+rVV10, unlike the real metal; the moments lower that metal by about 10 meV per Pd atom), rhombohedral Bi and rhombohedral Sb.", "No moments survive from a start with parallel spins.", "It has no gap, as the valence and conduction bands overlap, by at least 0.30 eV.", "With spin–orbit coupling it has no gap, as the valence and conduction bands overlap by at least 0.43 eV. Without it there is none, as they overlap by at least 0.30 eV. The two overlaps come from different k-points, so a change in them needn't all be the coupling's."], "on_the_method": {"known_error": "On compounds with a large volume per atom in our tests, it missed measured formation enthalpies by 0.06 eV per atom and volumes by 1.7% on average. Its competing phases and elements may have used any of our builds. Put on one zero, their energies agreed within 0.13 meV per atom in nine of ten, but about one magnetic run in fifty ended in another state."}}, "run_times": {"relaxation_and_ground_state": ["The learned potential PET-MAD, first guess at the structure, which DFT may not use (9 atoms): 14 s on 4 vCPUs (AMD EPYC).", "r²SCAN+rVV10 single point, 2 runs (9 atoms): 10 s (120 k-points, light settings) and 11 s (32 k-points, spin-polarised) on 4 vCPUs (AMD EPYC).", "r²SCAN+rVV10 single point, 2 runs (9 atoms): 7 s (120 k-points, spin-polarised, light settings) and 13 s (320 k-points) on 16 vCPUs (AMD EPYC).", "r²SCAN+rVV10 relaxation (9 atoms, 128 k-points, 6 steps): 18 s on 16 vCPUs (AMD EPYC).", "r²SCAN+rVV10 single point with band energies, 3 runs (9 atoms, 150 k-points): from 10 s (bands at 15 k-points) to 22 s (bands at 228 k-points) on 16 vCPUs (AMD EPYC), summing to 44 s.", "r²SCAN+rVV10 single point with density of states (9 atoms, 75 k-points, 600-point k-mesh for the density of states): 18 s on 16 vCPUs (AMD EPYC).", "r²SCAN+rVV10+SOC single point with density of states (9 atoms, 75 k-points, 600-point k-mesh for the density of states): 50 s on 16 vCPUs (AMD EPYC).", "r²SCAN+rVV10+SOC single point with band energies (9 atoms, 75 k-points, bands at 12 k-points): 14 s on 16 vCPUs (AMD EPYC).", "Together these used 46 vCPU-minutes."]}}